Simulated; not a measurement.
{"formula": "Nb(HPO3)2", "space_group": "P-1", "property": "relaxed structure and formation energy", "method": {"name": "r²SCAN+rVV10", "program": "dft", "known_error": "On layered crystals in our tests, it missed measured formation enthalpies by 0.08 eV per atom and volumes by 1.9% on average. Its competing phases and elements may have used any of our builds. Put on one zero, their energies agreed within 0.13 meV per atom in nine of ten, but about one magnetic run in fifty ended in another state."}, "notes": ["The hull is built from a list of measured and predicted phases of these elements, in the same method. Most of those were relaxed by a learned potential and then loosely by DFT, which in a few left the potential's cell as it was.", "In our tests the cohesive energies of 22 transition metals missed by 0.4 eV per atom on average, and a compound carries its elements' errors in proportion.", "A label such as O1 counts that element's sites, in the structure's order.", "The formation energy is relative to bcc Nb, H₂ molecules, black P (measured enthalpies usually start from red P or else from white P, which lies higher) and O₂ molecules.", "Our list of phases has no other structure of this formula, so none was compared.", "Its gap is called direct or indirect in the zone of the magnetic cell, which is twice as large as the crystal's primitive cell and folds its bands.", "Without a U, the gap in r²SCAN+rVV10 of a compound with moments on an open d shell can be several times too narrow.", "r²SCAN+rVV10 can choose the wrong magnetic order, or give one to a crystal that really has none."], "caution": "Some of these results are doubtful; see the notes after them.", "values": {"formation_energy_eV_per_atom": -2.003, "energy_above_hull_meV_per_atom": 37, "cohesive_energy_eV_per_atom": 5.24, "band_gap_eV": 0.57, "gap_is_direct": false, "least_direct_gap_eV": 0.66, "density_g_per_cm3": 3.18, "volume_Å3_per_atom": 12.0, "magnetic_order": "antiferromagnetic", "kind_of_order_is_decided_in_this_method": false, "net_moment_μB_per_formula_unit": 0.0, "dimensions_of_bonding": 2, "is_polar": false, "nearest_neighbours_Å": {"H–P": 1.39, "P–O": 1.52, "Nb–O": 1.98}, "neighbours": {"Nb": "6 O (2 at 1.98 and 4 at 2.07 Å) [NbO₆ octahedron]", "H": "1 P at 1.39 Å", "P": "1 H at 1.39 Å and 3 O (2 at 1.52 and 1 at 1.54 Å)", "O1": "1 P at 1.54 Å and 1 Nb at 1.98 Å (P–O–Nb 156°)", "O2": "1 P at 1.52 Å and 1 Nb at 2.07 Å (P–O–Nb 150°)", "O3": "1 P at 1.52 Å and 1 Nb at 2.07 Å (P–O–Nb 143°)"}, "lowest_mixture_of_other_formulas": [{"formula": "NbO(PO4)", "space_group": "P4/nmm", "share_of_atoms": 0.636, "formation_energy_eV_per_atom": -2.73, "structure_is_from": "the Materials Project"}, {"formula": "(H3PO4)2·H2O", "space_group": "P2_1/c", "share_of_atoms": 0.192, "formation_energy_eV_per_atom": -1.559, "structure_is_from": "the Materials Project"}, {"formula": "PH3", "space_group": "Pnma", "share_of_atoms": 0.131, "formation_energy_eV_per_atom": -0.027, "structure_is_from": "our own calculations"}, {"formula": "P15H", "space_group": "P-1", "share_of_atoms": 0.04, "formation_energy_eV_per_atom": -0.005, "structure_is_by_analogy": true}], "energy_above_that_mixture_meV_per_atom": 37}, "structure": {"cell": {"a": 5.22, "b": 5.242, "c": 5.506, "alpha": 90.08, "beta": 90.74, "gamma": 118.77}, "sites": [["Nb", "1a", 0, 0, 0], ["H", "2i", 0.3041, 0.6497, 0.4553], ["P", "2i", 0.3385, 0.6642, 0.707], ["O", "2i", 0.1241, 0.7631, 0.8042], ["O", "2i", 0.2618, 0.3632, 0.7972], ["O", "2i", 0.3467, 0.1067, 0.2389]], "relaxed_in": "r²SCAN+rVV10", "before_relaxation": {"source": "a calculated one from the Alexandria database", "space_group": "P-3m1", "cell": {"a": 5.447, "c": 6.025}, "sites": [["Nb", "1a", 0, 0, 0], ["H", "2d", "1/3", "2/3", 0.4986], ["P", "2d", "1/3", "2/3", 0.7316], ["O", "6i", 0.1773, 0.8227, 0.8026]]}}, "notes_on_the_results": {"notes": ["DFT reaches this structure both by itself and after a learned potential has taken the relaxation's first steps. No distortion of lower symmetry was looked for, except any that an order of spins or orbitals brings, so the crystal may be unstable against one.", "The crystal's relaxation began in space group P-3m1 with 11 atoms in the primitive cell, and didn't keep that symmetry.", "Through its 6 O, Nb shares corners with 6 P. Through its 1 H and 3 O, P shares corners with 3 Nb.", "The strongest bonds, judged by their lengths, form layers, and the shortest contact between those is H–O at 2.59 Å. Between atoms other than H it is P–O at 3.46 Å.", "The magnetic order is undecided, since the states that were compared may fill their orbitals differently.", "Against the structure on which the magnetic orders were first compared, the lowest one's relaxation strains the crystal by up to 5.4% and shifts atoms by up to 0.45 Å.", "The starting structure's symmetry leaves electrons in a partly filled degenerate level, so strains that split it were tried too, and led to this state."]}, "run_times": {"relaxation_and_ground_state": ["The learned potential PET-MAD, first guess at the structure, which DFT may not use (11 atoms): 13 s on 4 vCPUs (AMD EPYC).", "r²SCAN+rVV10 single point, 9 runs (11 atoms): from 4 s (144 k-points, light settings) to 13 s (135 k-points, spin-polarised, light settings) on 4 vCPUs, summing to 85 s.", "r²SCAN+rVV10 single point, 12 runs (spin-polarised): from 5 s (22 atoms, 98 k-points, light settings) to 21 s (22 atoms, 144 k-points) on 16 vCPUs, summing to 2.0 min.", "r²SCAN+rVV10 relaxation, 7 runs (spin-polarised): from 7 s (11 atoms, 5×5×5 k-mesh, 2 steps) to 2.1 min (22 atoms, 90 k-points, 19 steps) on 16 vCPUs, summing to 3.6 min.", "r²SCAN+rVV10 single point with band energies, 2 runs (22 atoms, 144 k-points, spin-polarised): 14 s (bands at 67 k-points) and 19 s (bands at 294 k-points) on 16 vCPUs (AMD EPYC).", "Together these used 1.8 vCPU-hours."]}}